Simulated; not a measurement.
{"reaction": "Ir(C5Me5)(cod) + NH3 → Ir(NH2)(cod) + C5Me5H", "what": "Exchange of C5Me5 in (1,5-cyclooctadiene)(pentamethylcyclopentadienyl)iridium with NH3, in the gas", "ligands": {"C5Me5": "pentamethylcyclopentadienyl", "cod": "1,5-cyclooctadiene", "NH2": "amido"}, "about": "Each species is calculated as one uncharged molecule in vacuum, in its lowest form found, whatever its form in a real solid, liquid or vapour. Molecules are chosen to fill series, and some have never been made.", "series": ["Exchange of X in Ir(cod)X with NH3, in the gas"], "method": {"program": "The DFT code, in Gaussian basis sets, with all electrons and scalar relativity (X2C).", "structures": "Shapes, conformers and spins were searched with the learned potential OrbMol-v2. The lowest few of each spin were then relaxed in PBE0-D3(BJ), which also gave the harmonic vibrations. That used x2c-TZVPPall on C and H, and the energies' basis on other atoms.", "energies": "Single points on those structures, each with a search for lower electronic states, in x2c-TZVPPall (quadruple zeta from K on) with added diffuse functions, and with no counterpoise correction. Open shells are unrestricted, and so is a singlet where that lowers it. Each species has the spin that is lowest in ωB97M-V, which is the main method. ωB97M(2) is a double hybrid. Its second-order term can fail badly for a partly filled d shell, above all in the first row.", "thermal_terms": "An ideal gas at 1 bar, of rigid rotors with PBE0-D3(BJ)'s unscaled harmonic vibrations. The entropy of modes under about 100 cm⁻¹ is damped by Grimme's formula. Only one conformer counts, so entropies and free energies of floppy molecules are rough. All the methods share these terms, and the spin–orbit shift.", "charges_and_bond_orders": "Intrinsic charges and spin populations come from the DFT code's own form of intrinsic atomic orbitals, and bond orders are Wiberg–Mayer indices in similar orbitals.", "spin_orbit_coupling": "Its shift is that of self-consistent two-component PBE0, in a triple-zeta basis with spin–orbit core potentials on heavy atoms. A light degenerate radical has its first-order lowering instead, and a free F, Cl or Br atom has its hydride's shift plus that lowering (an atom's from the DFT code's built-in PBE atom)."}, "check_against_measurements": "This reaction counts as unchecked, as the check had too few cases like it. On 30 measured exchange enthalpies (nearly all the mean, per ligand, of replacing all of a centre's halides, methyls or hydrides with HF or water), ωB97M-V is off by a mean of 5 kJ/mol (11%), and passes the marks that were set beforehand.", "check_of_the_search": "Of 139 random reactions that were searched again, with 2.5 times the effort and other random starts, 0 of 263 species and 2 of 32 saddles came out over 4 kJ/mol lower. The largest fall in a barrier was 41 kJ/mol (13%). The reaction enthalpies moved by a mean of 0.1 kJ/mol (0.04%). That leaves out 1 whose repeat hadn't ended.", "doubts": ["Some of these results are doubtful; see the notes after them."], "products_less_reactants": {"enthalpy_at_298_K_kJ_per_mol": {"ωB97M-V": 250.9, "PBE0-D3(BJ)": 238.7, "r²SCAN-D4": 221.4, "ωB97M(2)": 272.5}, "agreement": "The 4 values agree on its sign. They span 51 kJ/mol, or 20% of ωB97M-V's.", "its_parts_kJ_per_mol": {"ωB97M-V electronic energy": 256.1, "spin–orbit shift": -1.7, "PBE0-D3(BJ) zero-point energy": 0.0, "heating to 298 K": -3.5}, "PBE0-D3(BJ)_entropy_at_298_K_J_per_mol_K": 56, "ωB97M-V_Gibbs_energy_at_1_bar_kJ_per_mol": {"298 K": 234, "500 K": 222, "700 K": 211}, "D3(BJ)_dispersion's_part_of_PBE0's_value_kJ_per_mol": 31.0}, "barrier": {"path": "One step, in the reactant's spin, in which one molecule of the co-reactant binds to the centre, and passes a hydrogen to the leaving ligand's donor atom. No other mechanism was searched, and one may be faster. Any complex of the two reactants isn't calculated here. Where a Lewis acid meets a base such as NH3 or H2O, the barrier from their complex can be higher by 100 kJ/mol or more.", "search": "It's the lowest found in 24 tries with the learned potential OrbMol-v2, refined in PBE0-D3(BJ). It was followed downhill to both sides in PBE0-D3(BJ) too.", "check_against_measurements": "This kind of step is unchecked, as the check had no such case. A check on 9 measured activation energies (of β-hydride elimination from alkyls of B, Al and Ga, and of the decay of SiH4, Si2H6 and GeH4) missed its marks, as only 5 gave a saddle in PBE0. With ωB97M-V added for such saddles, 9 of the same cases give one, and ωB97M-V is off by a mean of 10 kJ/mol (6.3%), and most on Si2H6, whose saddle lies under its products. Its changes between like molecules are 83% off, and too few are clear for a verdict.", "notes": ["In enthalpy the saddle lies below the separate products, so parting those takes more than this barrier."], "from_the_separate_reactants_to_the_saddle_without_tunnelling": {"enthalpy_at_298_K_kJ_per_mol": {"ωB97M-V": 191.2, "PBE0-D3(BJ)": 169.8, "r²SCAN-D4": 145.2, "ωB97M(2)": 190.8}, "agreement": "The 4 values agree on its sign. They span 46 kJ/mol, or 24% of ωB97M-V's.", "its_parts_kJ_per_mol": {"ωB97M-V electronic energy": 197.2, "spin–orbit shift": -0.6, "PBE0-D3(BJ) zero-point energy": 0.9, "heating to 298 K": -6.3}, "PBE0-D3(BJ)_entropy_at_298_K_J_per_mol_K": -173, "ωB97M-V_Gibbs_energy_at_1_bar_kJ_per_mol": {"298 K": 243, "500 K": 279, "700 K": 314}, "D3(BJ)_dispersion's_part_of_PBE0's_value_kJ_per_mol": -13.8}, "saddle_in_PBE0-D3(BJ)": {"imaginary_wavenumber_cm⁻¹": 591, "breaking": [{"bond": "N–H", "length_Å": 1.473, "order": 0.31}, {"bond": "Ir–C", "length_Å": 3.22, "order": 0.03}], "forming": [{"bond": "C–H", "length_Å": 1.234, "order": 0.54}, {"bond": "Ir–N", "length_Å": 2.041, "order": 0.55}], "moving_hydrogen's_intrinsic_charge_e": 0.24, "centre's_intrinsic_charge_e": 0.7, "atoms_Å": "Ir 0.000 0.000 0.000; C -2.440 -0.074 -3.908; C -1.291 0.114 -2.948; C 0.102 0.165 -3.399; C 0.624 -0.723 -4.471; C 0.817 0.992 -2.583; C 2.277 1.291 -2.663; C -0.102 1.638 -1.629; C 0.094 3.067 -1.214; C -1.379 1.098 -1.869; C -2.672 1.638 -1.365; H -2.615 0.812 -4.525; H -2.252 -0.913 -4.579; H -3.369 -0.292 -3.377; H 0.518 -1.776 -4.190; H 0.074 -0.587 -5.406; H 1.680 -0.543 -4.674; H 2.467 2.361 -2.550; H 2.689 0.989 -3.626; H 2.852 0.779 -1.887; H 1.029 3.261 -0.691; H -0.722 3.422 -0.585; H 0.098 3.689 -2.115; H -3.134 2.299 -2.110; H -3.390 0.840 -1.167; H -2.547 2.205 -0.443; C 2.711 0.186 1.304; C 2.106 -1.049 1.968; C 0.799 -1.433 1.305; C -0.473 -1.000 1.778; C -0.686 -0.076 2.944; C 0.217 1.150 2.864; C 0.504 1.521 1.424; C 1.661 1.105 0.736; H 3.366 0.731 1.997; H 3.348 -0.133 0.474; H 2.806 -1.884 1.897; H 1.949 -0.883 3.036; H 0.820 -2.404 0.814; H -1.305 -1.679 1.614; H -0.546 -0.613 3.891; H -1.731 0.242 2.924; H 1.155 0.980 3.397; H -0.260 1.995 3.365; H 0.065 2.461 1.115; H 2.049 1.766 -0.030; N -0.959 -1.529 -0.952; H -1.183 -0.912 -2.270; H -1.941 -1.559 -0.692; H -0.588 -2.449 -0.731"}}, "rates": {"method": "Transition-state theory for this one path, with no tunnelling or recrossing, for a free precursor molecule in 100 Pa of the co-reactant. It's capped where the step or its reverse would outrun the collisions of hard spheres 5 Å across. Where the two bind by over about 90 kJ/mol, most of the precursor can be held as their complex, and reacts more slowly than this. It's the forward rate alone, in the high-pressure limit, so a small molecule at a reactor's pressure can be far slower, and a surface far faster. The rates aren't checked against measurements, and an error of 10 kJ/mol changes one 8-fold at 300 °C. The methods share their entropies, whose error can be tenfold too, and isn't in the spread.", "200 °C": {"log10_of_the_rate_per_s": {"ωB97M-V": -20.2, "PBE0-D3(BJ)": -17.9, "r²SCAN-D4": -15.2, "ωB97M(2)": -20.5}, "spread_across_methods_in_powers_of_ten": 5.4, "in_ωB97M-V": {"set_by": "the saddle", "ΔH_kJ_per_mol": 191, "log10_of_the_prefactor_of_exp(−ΔH/RT)_per_s": 0.8}}, "300 °C": {"log10_of_the_rate_per_s": {"ωB97M-V": -16.5, "PBE0-D3(BJ)": -14.5, "r²SCAN-D4": -12.3, "ωB97M(2)": -16.4}, "spread_across_methods_in_powers_of_ten": 4.2, "in_ωB97M-V": {"set_by": "the saddle", "ΔH_kJ_per_mol": 191, "log10_of_the_prefactor_of_exp(−ΔH/RT)_per_s": 1.0}}, "400 °C": {"log10_of_the_rate_per_s": {"ωB97M-V": -13.8, "PBE0-D3(BJ)": -12.2, "r²SCAN-D4": -10.3, "ωB97M(2)": -13.8}, "spread_across_methods_in_powers_of_ten": 3.6, "in_ωB97M-V": {"set_by": "the saddle", "ΔH_kJ_per_mol": 192, "log10_of_the_prefactor_of_exp(−ΔH/RT)_per_s": 1.1}}}, "species": [{"species": "Ir(C5Me5)(cod)", "name": "(1,5-cyclooctadiene)(pentamethylcyclopentadienyl)iridium", "formula": "C18H27Ir", "spin": "singlet", "spins_tried": ["singlet", "triplet"], "starts_relaxed": {"by the learned potential": 54, "by DFT, until clearly higher": 2}, "in_PBE0-D3(BJ)": {"bonds_to_the_centre": [{"ligand": "C5Me5", "count": 1, "binds": "by 5 of its 5 possible donor atoms", "distances_Å": {"Ir–C": [2.184, 2.222, 2.232, 2.253, 2.261]}, "sum_of_those_bonds'_orders": 1.21, "ligand's_intrinsic_charge_e": -0.3}, {"ligand": "cod", "count": 1, "binds": "by 4 of its 4 possible donor atoms", "distances_Å": {"Ir–C": [2.091, 2.1, 2.1, 2.106]}, "sum_of_those_bonds'_orders": 2.23, "ligand's_intrinsic_charge_e": -0.53}], "angles_degrees": {"C5Me5–Ir–cod": [179]}, "centre's_charge_e": {"intrinsic": 0.83, "Bader": 0.56}, "dipole_moment_D": 2.15, "highest_filled_level_eV": -5.2, "orbital_gap_eV": 4.89, "zero_point_energy_kJ_per_mol": 1065.6, "entropy_at_298_K_J_per_mol_K": 607, "strongest_harmonic_infrared_bands_[cm⁻¹,km/mol]": [[3004, 154], [3036, 112], [3043, 110], [3058, 121], [3125, 106]], "atoms_Å": "Ir 0.000 0.000 0.000; C -2.719 -0.710 -1.790; C -1.410 -0.005 -1.731; C -0.152 -0.528 -2.153; C 0.093 -1.861 -2.770; C 0.829 0.509 -1.955; C 2.264 0.437 -2.348; C 0.155 1.689 -1.482; C 0.783 3.021 -1.265; C -1.219 1.364 -1.329; C -2.298 2.291 -0.893; H -3.238 -0.499 -2.730; H -2.591 -1.790 -1.717; H -3.377 -0.401 -0.977; H -0.627 -2.599 -2.418; H 0.016 -1.812 -3.862; H 1.088 -2.233 -2.527; H 2.409 0.799 -3.370; H 2.637 -0.586 -2.305; H 2.888 1.044 -1.692; H 1.806 2.922 -0.902; H 0.229 3.607 -0.531; H 0.818 3.597 -2.195; H -2.756 2.787 -1.755; H -3.090 1.762 -0.363; H -1.914 3.065 -0.228; C -0.303 0.815 2.914; C 1.181 0.474 2.808; C 1.582 0.229 1.361; C 1.605 -1.087 0.785; C 1.195 -2.336 1.530; C -0.178 -2.176 2.178; C -1.030 -1.175 1.412; C -1.095 0.210 1.779; H -0.716 0.516 3.888; H -0.424 1.900 2.853; H 1.780 1.290 3.218; H 1.425 -0.404 3.412; H 2.329 0.923 0.982; H 2.375 -1.266 0.037; H 1.956 -2.625 2.268; H 1.152 -3.150 0.801; H -0.085 -1.859 3.219; H -0.691 -3.140 2.208; H -1.935 -1.595 0.981; H -2.048 0.707 1.603"}}, {"species": "NH3", "name": "ammonia", "formula": "H3N", "smiles": "N", "spin": "singlet"}, {"species": "Ir(NH2)(cod)", "name": "amido(1,5-cyclooctadiene)iridium", "formula": "C8H14IrN", "spin": "singlet", "spins_tried": ["singlet", "triplet"], "starts_relaxed": {"by the learned potential": 54, "by DFT, until clearly higher": 3}, "in_PBE0-D3(BJ)": {"bonds_to_the_centre": [{"ligand": "NH2", "count": 1, "distances_Å": {"Ir–N": 1.942}, "bond_order": 0.75, "relaxed_force_constant_N_per_m": 322, "ligand's_intrinsic_charge_e": -0.43}, {"ligand": "cod", "count": 1, "binds": "by 4 of its 4 possible donor atoms", "distances_Å": {"Ir–C": [2.025, 2.054, 2.112, 2.118]}, "sum_of_those_bonds'_orders": 2.54, "ligand's_intrinsic_charge_e": -0.28}], "angles_degrees": {"N–Ir–cod": [147]}, "centre's_charge_e": {"intrinsic": 0.71, "Bader": 0.63}, "dipole_moment_D": 0.82, "highest_filled_level_eV": -5.69, "orbital_gap_eV": 4.22, "zero_point_energy_kJ_per_mol": 546.7, "entropy_at_298_K_J_per_mol_K": 417, "strongest_harmonic_infrared_bands_[cm⁻¹,km/mol]": [[637, 81], [3020, 89], [3063, 76], [3099, 68], [3126, 65]], "atoms_Å": "Ir 0.000 0.000 0.000; N -0.711 -1.669 0.693; H -0.230 -2.559 0.716; H -1.339 -1.631 1.488; C 2.231 -0.423 -1.859; C 1.655 0.913 -2.353; C 0.356 1.273 -1.654; C 0.330 2.035 -0.462; C 1.542 2.634 0.211; C 2.596 1.566 0.489; C 1.939 0.205 0.648; C 1.834 -0.738 -0.440; H 3.324 -0.436 -1.959; H 1.857 -1.233 -2.489; H 1.485 0.855 -3.429; H 2.380 1.718 -2.207; H -0.519 1.322 -2.298; H -0.600 2.573 -0.269; H 1.212 3.066 1.159; H 1.960 3.462 -0.375; H 3.333 1.523 -0.316; H 3.154 1.811 1.394; H 2.043 -0.231 1.640; H 1.917 -1.795 -0.184"}}, {"species": "C5Me5H", "name": "pentamethylcyclopentadiene", "formula": "C10H16", "smiles": "CC1=C(C)C(C)C(C)=C1C", "spin": "singlet"}], "notes_on_the_results": {"doubts": ["Without the double hybrid the functionals' values of the barrier still span 46 kJ/mol, and no CCSD(T) decides between them.", "By the learned potential, Ir(NH2)(cod) has a rearranged form, with 1 C–H bond broken, that is about 12 kJ/mol lower. The values are for the intact form."]}, "run_times": ["search over shapes, conformers and spins, with the learned potential OrbMol-v2, 4 runs (4 to 46 atoms): 11 to 715 s each on 4 vCPUs (AMD EPYC).", "PBE0-D3(BJ) relaxations and vibrations, in the DFT code (46 atoms): 801 s on 32 vCPUs (AMD EPYC).", "single points in four functionals, with PBE0's charges and bond orders, in the DFT code, 2 runs (46 to 50 atoms): 454 to 499 s each on 32 vCPUs (AMD EPYC).", "PBE0-D3(BJ) relaxations and vibrations, in the DFT code (4 atoms): 7 s on 4 vCPUs (AMD EPYC).", "single points in four functionals, with PBE0's charges and bond orders, in the DFT code (4 atoms): 15 s on 4 vCPUs (AMD EPYC).", "PBE0-D3(BJ) relaxations and vibrations, in the DFT code (24 atoms): 476 s on 16 vCPUs (AMD EPYC).", "single points in four functionals, with PBE0's charges and bond orders, in the DFT code (24 atoms): 448 s on 16 vCPUs (AMD EPYC).", "PBE0-D3(BJ) relaxations and vibrations, in the DFT code (26 atoms): 76 s on 8 vCPUs (AMD EPYC).", "single points in four functionals, with PBE0's charges and bond orders, in the DFT code (26 atoms): 93 s on 8 vCPUs (AMD EPYC).", "PBE0 single points without and with spin–orbit coupling, in the DFT code, 2 runs (46 to 50 atoms): 65 to 75 s each on 16 vCPUs (AMD EPYC).", "PBE0 single points without and with spin–orbit coupling, in the DFT code (4 atoms): 3 s on 4 vCPUs (AMD EPYC).", "PBE0 single points without and with spin–orbit coupling, in the DFT code, 2 runs (24 to 26 atoms): 14 to 25 s each on 8 vCPUs (AMD EPYC).", "search for the saddle point, with the learned potential OrbMol-v2 (50 atoms): 1,932 s on 4 vCPUs (AMD EPYC).", "PBE0-D3(BJ) saddle search and vibrations, in the DFT code (50 atoms): 1,680 s on 32 vCPUs (AMD EPYC)."]}